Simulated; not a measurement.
{"formula": "TiV2Ir", "space_group": "P4_2/mmc", "property": "magnetic moments under pressure", "method": {"name": "r²SCAN, from cells of slightly less and more volume with the shape and atoms relaxed, at 0 K", "program": "dft", "known_error": "In our tests of r²SCAN on three strongly magnetic metals, the net moment's fall with pressure was within 12% of the measured one in two of them, but three times too small in YFe₂, and in 29 crystals whose d ln m/d ln V was 1 or more, another meta-GGA found no magnetic order in half, and typically differed by a factor of two in the rest."}, "notes": ["The values leave out spin–orbit coupling."], "caution": "The crystal's structure or ground state is in some doubt; see the notes after the results.", "values": {"log_moment_slope_with_log_volume": 2.63, "hydrostatic_bulk_modulus_GPa": 225}, "structure": {"cell": {"a": 4.8, "c": 4.902}, "sites": [["Ti", "2e", 0, 0, 0.25], ["V", "4k", 0.2524, 0.5, 0.5], ["Ir", "2c", 0, 0.5, 0]], "relaxed_in": "r²SCAN", "starting_structure": "a calculated one from the Open Quantum Materials Database"}, "ground_state": {"method": "r²SCAN", "program": "dft", "energy_above_hull_meV_per_atom": 43, "magnetic_order": "antiferromagnetic", "kind_of_order_is_decided_in_this_method": false}, "notes_on_the_results": {"notes": ["With 2% less and more volume (steps of 0.02 in ln V), and the shape and atoms relaxed, in the same magnetic order, the pressure changes by +4.68 and −4.32 GPa, which is a bulk modulus of 225 GPa. Each 1% of volume changes a by 0.31% and c by 0.39%.", "The integral of the spin density's size, which is 0.10 μB per atom, changes by −6.47% when squeezed and by +4.04% when stretched, so d ln m/d ln V is 2.63.", "The remaining notes are on the crystal's structure and ground state.", "The magnetic order is undecided, since the lowest states are too close to rank with confidence. Only some starts reach its moments, and DFT often gives such a metal moments that the real one lacks, so this one's may not be real."]}, "run_times": {"this_property": ["r²SCAN relaxation in a fixed cell, 5 runs (16 atoms, 384 k-points, spin-polarised): from 18 s (1 step) to 88 s (3 steps) on 16 vCPUs, summing to 3.6 min."]}}